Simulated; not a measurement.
{"formula": "VSbF10", "space_group": "P-1", "property": "electric field gradients and quadrupole couplings", "method": {"name": "r²SCAN+rVV10", "program": "dft", "known_error": "In our tests on 74 crystals, 83 quadrupole couplings of various elements lay typically 10% from the measured ones, and within 25% four times in five, though small ones can be far off."}, "notes": ["The gradients are for atoms at rest. Vzz is the tensor's principal value of largest size. A coupling is the size of eQVzz/h, for the isotope's tabulated quadrupole moment Q (Stone, IAEA, INDC(NDS)-0833, 2021). A site's number counts its element's sites in the structure's order.", "Spin–orbit coupling is left out, which can move the gradients at and beside Sb. In our tests it moved some heavy elements' by next to nothing, and Bi's in Bi₂Se₃ by over half.", "The remaining notes are on the crystal's structure and ground state.", "The gap of a halide in r²SCAN+rVV10 is typically 25 to 35% too narrow, by our tests."], "caution": "The crystal's structure or ground state is in some doubt; see the notes after the results.", "values": {"sites": {"V": {"Vzz_1e21_V_per_m2": -9.11, "asymmetry": 0.29, "isotope": "51V", "quadrupole_coupling_size_MHz": 11.5, "highest_NQR_line_MHz": 2.43}, "Sb": {"Vzz_1e21_V_per_m2": -8.06, "asymmetry": 0.64, "Vzz_axis": "towards a neighbouring F", "isotope": "121Sb", "quadrupole_coupling_size_MHz": 106, "highest_NQR_line_MHz": 29.7}, "F1": {"Vzz_1e21_V_per_m2": 6.94, "asymmetry": 0.43}, "F2": {"Vzz_1e21_V_per_m2": 8.85, "asymmetry": 0.28}, "F3": {"Vzz_1e21_V_per_m2": 8.85, "asymmetry": 0.29}, "F4": {"Vzz_1e21_V_per_m2": 16.9, "asymmetry": 0.03}, "F5": {"Vzz_1e21_V_per_m2": 15.6, "asymmetry": 0.07}, "F6": {"Vzz_1e21_V_per_m2": 16.5, "asymmetry": 0.01}, "F7": {"Vzz_1e21_V_per_m2": 15.6, "asymmetry": 0.11}, "F8": {"Vzz_1e21_V_per_m2": 16.7, "asymmetry": 0.04}, "F9": {"Vzz_1e21_V_per_m2": 7.23, "asymmetry": 0.33}, "F10": {"Vzz_1e21_V_per_m2": 17.6, "asymmetry": 0.01}}}, "structure": {"cell": {"a": 5.493, "b": 7.071, "c": 9.345, "alpha": 84.1, "beta": 73.52, "gamma": 80.49}, "sites": [["V", "2i", 0.1543, 0.3897, 0.2385], ["Sb", "2i", 0.4564, 0.2426, 0.6972], ["F", "2i", -0.0107, 0.2687, 0.162], ["F", "2i", 0.0909, 0.2804, 0.4141], ["F", "2i", 0.1622, 0.5928, 0.1208], ["F", "2i", 0.2202, 0.0709, 0.7391], ["F", "2i", 0.1941, 0.4514, 0.6556], ["F", "2i", 0.276, 0.9357, 0.2644], ["F", "2i", 0.3155, 0.5578, 0.3474], ["F", "2i", 0.3511, 0.3269, 0.892], ["F", "2i", 0.455, 0.2809, 0.1666], ["F", "2i", 0.4407, 0.7886, 0.5079]], "relaxed_in": "r²SCAN+rVV10", "starting_structure": "a guess, made by putting other elements into another crystal's structure, and relaxing or resizing it with learned potentials"}, "ground_state": {"method": "r²SCAN+rVV10", "program": "dft", "energy_above_hull_meV_per_atom": 0, "magnetic_order": "none"}, "notes_on_the_results": {"notes": ["By Löwdin's projections, Sb's p orbital along the axis of Vzz holds 0.48 electrons, and the two across it 0.48 each on average. These counts move charge from anions to cations, so they compare only between sites with like neighbours, and to about 0.03 electron. In our tests an imbalance of under 0.2 electron followed the gradient poorly.", "The remaining notes are on the crystal's structure and ground state.", "The crystal's relaxation moved far from the starting structure."]}, "run_times": {"this_property": ["r²SCAN+rVV10 single point with electric field gradients (24 atoms, 120 k-points): 19 s on 16 vCPUs (AMD EPYC).", "r²SCAN+rVV10 single point (24 atoms, 120 k-points): 19 s on 16 vCPUs (AMD EPYC).", "Together these used 10 vCPU-minutes."]}}